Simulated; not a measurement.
{"step": "Mo(N(CH3)2)2(NH2)* → Mo(N(CH3)2)2* + NH2*", "face": "β-Mo₂N(001)", "about": "Part of a network of reactions for the thermal atomic layer deposition of Mo2N on itself. The slab was cut from the crystal at rev-vdW-DF2's lattice (a = 4.244, c = 7.987 Å), and is 10.3 Å thick, with its lowest 67% of atoms held and Mo and N outermost. In rev-vdW-DF2 it had the lowest surface energy of 12 endings with the film's own formula, of 8 low-index faces that aren't polar, each in its smallest cell. In rev-vdW-DF2's tests of this slab with Cl, CO and an adatom, a finer k-mesh than the energies' moved an energy of adsorption by up to 0.03 eV (1.3%), a wider cell (where the site was the same) by 0.01 eV (0.4%), and more held layers by 0.01 eV (0.6%), where the percentages are of those energies' mean size. In rev-vdW-DF2 3.5% of the bulk crystal's phonon modes are imaginary, down to 125i cm⁻¹, so it may distort, though this slab didn't. By that functional's static energies this ending would take up more N wherever the film is stable, so a lone fragment here binds to a face that would probably be partly covered. Vibrations are taken on a rigid slab, so by the reduced mass the stretch of a bond to one of its N, other than H's, can be a quarter or more too low. The film is taken to be this form of the crystal, though it may grow in another, or be amorphous.", "method": "Plane-wave PAW DFT in our DFT code. rev-vdW-DF2 made the structures and vibrations, from starts that learned potentials proposed, and r²SCAN+rVV10, optB88-vdW and RPBE are single points on those structures. optB88-vdW is close kin to rev-vdW-DF2, so their agreement shows little, and RPBE has no dispersion, so it binds large fragments too weakly. A star marks what is adsorbed. Each fragment is alone in its cell on a clean face, where a film that grows is crowded and rough. Energies are electronic, with no zero-point energy unless they say so. The slab is Mo72N36, with its lowest 72 atoms held, in a cell of 1.08 nm² by 30 Å, with a dipole correction. Its k-mesh is 2×2 shifted for structures and 3×3 shifted for energies, which are extrapolated from a Gaussian smearing of 0.2 eV. Each energy had a search for lower electronic states. rev-vdW-DF2's also tested for a magnet, and the other methods have spin only where it found one. Wavenumbers are with the slab held still, so by the reduced mass the stretch of a bond to one of its atoms is too low, by up to about half where that atom is much the lighter. Reactants and products are each at their lowest found, and apart, from runs that aren't among those timed here. Atoms count as bonded within 1.22 times the sum of their covalent radii plus 0.1 Å, and hollows of different stacking aren't told apart.", "search": "The learned potential PET-MAD began 18 scans and 40 guesses with the bonds half made, and refined the lowest, which it also tried at 24 other places. Another learned potential climbed from 32 copies of the lowest tops. DFT tried 3 of the lowest paths, and a lower one may exist. Moves between sites and conformers are taken to be faster than the step. One calculator jumped between all these structures, which is the likely cause of any warning on its trajectory's energy.", "known_errors": ["Against 15 barriers of small molecules on Ru, Rh, Ir and NiAl, derived from measurements (three are those of functionals that match molecular beams, one of them RPBE), the mean absolute error was 0.41 eV (46% of the mean size) in rev-vdW-DF2, 0.50 (55%) in r²SCAN+rVV10, 0.35 (39%) in optB88-vdW and 0.16 (18%) in RPBE. On average rev-vdW-DF2 put the 7 from the gas 0.56 eV (77%) too low, the 5 splittings on the surface 0.29 eV (31%) too low and the 3 recombinations 0.28 eV (22%) too high. In rev-vdW-DF2, 29 differences between them of over 0.2 eV (0.87 on average) were 58% off, and 86% had the right sign. So rev-vdW-DF2 missed our pass mark (0.2 eV and 25%, with differences under 50% off and 85% right in sign). RPBE met it. Trends between faces are barely tested. No measured case had a halogen, a precursor or a large ligand, or was on Mo or a silicide.", "In all 26 whole reactions that were checked against tabulated enthalpies (of metal halides, carbonyls and RuO₄), all four methods put the way from the gaseous precursor to the film too far uphill, by a mean 1.6 to 1.9 eV a molecule (47% to 57% of the mean size). Their spread doesn't show this error, and how it's shared among the steps is unknown.", "A random 162 steps were searched again on PET-MAD alone, about three times as hard and from another seed. In rev-vdW-DF2 its top was over 0.1 eV lower (about 14% of a typical barrier) in 24, and that much higher in 11. Only 10 of the lower ones were converged saddles that lead to the products, and those were at most 0.5 eV lower.", "As a test of the program alone, VASP made r²SCAN+rVV10 single points on the same structures for 1099 steps of smaller fragments without spin. Its barriers differed from our DFT code's by a mean 0.004 eV (0.6% of their mean size), and by at most 0.03."], "outcome": "The top is a saddle that was converged on DFT's forces, with a negative curvature along its mode. DFT relaxations from its two sides gave the structures before and after it. Those could stop at 0.05 eV/Å, so either may be a shelf and no true minimum.", "top_above_the_reactants_eV": {"rev-vdW-DF2": 0.7, "r²SCAN+rVV10": 0.65, "optB88-vdW": 0.71, "RPBE": 1.17, "range": "0.52 eV, 64% of their mean size (0.06 eV without RPBE)"}, "reaction_energy_eV": {"rev-vdW-DF2": -0.15, "r²SCAN+rVV10": -0.2, "optB88-vdW": -0.15, "RPBE": 0.28, "range": "0.48 eV, 246% of their mean size (0.05 eV without RPBE)", "signs": "differ, but only by RPBE's"}, "rates": {"about": "By transition-state theory, at kT/h over the highest in free energy of the top and the two sides, with no tunnelling, diffusion or count of equivalent paths. Where two fragments meet, a constant is per site, and is to be multiplied by both coverages. The adsorbate's atoms vibrate harmonically on a rigid slab, with imaginary modes and those under 50 cm⁻¹ raised to that, which understates the entropy of what is loosely bound.", "°C": [200, 300, 400], "forward": {"rev-vdW-DF2_zero_point_change_to_the_top_eV": -0.03, "rev-vdW-DF2_prefactor_over_the_top_at_300_°C_per_s": "6.1e+11", "log10_rate_constant_per_s": {"rev-vdW-DF2": [4.6, 5.8, 6.7], "r²SCAN+rVV10": [5.1, 6.3, 7.1], "optB88-vdW": [4.5, 5.8, 6.7], "RPBE": [-0.4, 1.7, 3.2], "range": [5.5, 4.6, 3.9], "range_without_RPBE": [0.6, 0.5, 0.4]}}, "backward": {"rev-vdW-DF2_zero_point_change_to_the_top_eV": -0.05, "rev-vdW-DF2_prefactor_over_the_top_at_300_°C_per_s": "5.5e+12", "log10_rate_constant_per_s": {"rev-vdW-DF2": [4.1, 5.6, 6.7], "r²SCAN+rVV10": [4.1, 5.6, 6.7], "optB88-vdW": [4.1, 5.6, 6.7], "RPBE": [3.6, 5.3, 6.4], "range": [0.5, 0.3, 0.3], "range_without_RPBE": [0.0, 0.0, 0.0]}}}, "in_rev-vdW-DF2": {"apart": {"Mo(N(CH3)2)2(NH2)*": "Mo to 4 Mo; N to 1 Mo (×2)", "Mo(N(CH3)2)2*": "Mo to 4 Mo; N to 1 Mo (×2)", "NH2*": "N to 2 Mo"}, "along_the_path": {"before": {"eV_against_the_top_on_the_structures_mesh": -0.44, "parting_Mo1–N20_Å": 2.1, "bonded": "Mo to 4 Mo; N to 1 Mo (×3)"}, "top": {"eV_against_the_top_on_the_structures_mesh": 0.0, "parting_Mo1–N20_Å": 2.51, "bonded": "Mo to 4 Mo; N to 1 Mo (×3)"}, "after": {"eV_against_the_top_on_the_structures_mesh": -0.7, "parting_Mo1–N20_Å": 3.47, "bonded": "Mo to 4 Mo; N to 1 Mo (×2); N to 2 Mo"}}, "at_the_top": {"bonds_to_the_slab_Å": {"Mo1–Mo(s)": [2.28, 2.76, 2.83, 3.25], "N6–Mo(s)": [2.2], "N15–Mo(s)": [2.19], "N20–Mo(s)": [2.19]}, "own_bonds_Å": {"Mo1–N6": 2.14, "C2–N6": 1.47, "N6–C7": 1.47, "Mo1–N15": 2.16, "C11–N15": 1.47, "N15–C16": 1.47, "Mo1–N20": 2.51}, "bader_charge_e": -0.79, "bader_charges_e": {"Mo1": 0.81, "C2": 0.29, "N6": -1.1, "C7": 0.3, "C11": 0.3, "N15": -1.1, "C16": 0.3, "N20": -1.19}, "work_function_eV": {"clean": 4.15, "with_it": 3.22}, "d_band_centre_of_the_bonded_atoms_when_clean_eV": -0.3, "largest_move_of_a_slab_atom_Å": 0.3, "wavenumbers_cm-1": "255i 82 98 103 116 137 154 169 181 205 226 230 255 269 274 289 293 300 339 386 431 448 481 499 502 608 660 898 905 1006 1008 1060 1063 1098 1100 1115 1118 1184 1189 1364 1368 1390 1392 1412 1414 1416 1424 1432 1433 1438 1440 1481 2828 2855 2856 2870 2879 2897 2902 2907 2914 2965 2986 3004 3333 3431", "structure_Å": "Mo1 0.00 0.00 1.59; C2 -2.43 1.56 2.72; H3 -2.27 1.23 3.76; H4 -3.00 2.51 2.74; H5 -3.03 0.80 2.21; N6 -1.14 1.75 2.03; C7 -0.35 2.71 2.83; H8 -0.87 3.68 2.89; H9 0.64 2.87 2.38; H10 -0.22 2.33 3.86; C11 2.67 -0.25 2.83; H12 3.73 -0.57 2.77; H13 2.62 0.80 2.49; H14 2.36 -0.31 3.89; N15 1.81 -1.10 1.99; C16 1.88 -2.46 2.54; H17 1.30 -3.18 1.93; H18 2.92 -2.82 2.57; H19 1.47 -2.50 3.57; N20 -1.30 -2.15 1.74; H21 -0.60 -2.77 2.16; H22 -2.17 -2.23 2.26; Mo(s) 1.81 1.95 -0.28; Mo(s) -1.13 -1.00 -0.11; Mo(s) -1.09 1.94 -0.16; Mo(s) 1.92 -0.88 -0.19"}}, "run_times": ["a search for a fragment's poses with the learned potential PET-MAD (130 atoms): 820 s on 16 vCPUs (AMD EPYC).", "a search for a step's saddles with the learned potential PET-MAD (130 atoms): 1,557 s on 16 vCPUs (AMD EPYC).", "rev-vdW-DF2 search for a saddle and its ends in our DFT code, with the learned potential PET-MAD choosing the steps, 2 runs (130 atoms): 777 to 4,945 s each on 16 vCPUs (AMD EPYC, Intel Xeon).", "rev-vdW-DF2 relaxation of a slab in our DFT code (108 atoms): 56 s on 16 vCPUs (AMD EPYC).", "rev-vdW-DF2 single point on a slab in our DFT code, with a search for lower electronic states, 3 runs (108 to 130 atoms): 44 to 1,311 s each on 16 vCPUs (AMD EPYC, Intel Xeon).", "r²SCAN+rVV10 single point on a slab in our DFT code, with a search for lower electronic states, 2 runs (108 to 130 atoms): 206 to 627 s each on 16 vCPUs (AMD EPYC, Intel Xeon).", "optB88-vdW single point on a slab in our DFT code, with a search for lower electronic states, 2 runs (108 to 130 atoms): 107 to 129 s each on 16 vCPUs (AMD EPYC, Intel Xeon).", "RPBE single point on a slab in our DFT code, with a search for lower electronic states, 2 runs (108 to 130 atoms): 61 to 206 s each on 16 vCPUs (AMD EPYC, Intel Xeon).", "searches for saddles and their ends with a learned potential, and not DFT (130 atoms): 21 s on one shared H100.", "rev-vdW-DF2 force constants of an adsorbate by finite differences in our DFT code, 4 runs (130 atoms): 652 to 1,876 s each on 16 vCPUs (AMD EPYC, Intel Xeon)."]}